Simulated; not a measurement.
{"material": "amorphous Hf₂Tb₂O₇ on monolayer MoS₂", "family": "amorphous insulators on monolayer channels", "design": {"channel": "MoS2", "host": "Hf", "guest": "Tb", "share": 0.5, "nitrogen": 0}, "what": "one periodic stack of amorphous Hf₂Tb₂O₇ and monolayer MoS₂, with two interfaces", "formula": "Hf20Mo12Tb20H8O74S24", "method": "A stack is periodic, with one perfect trigonal prismatic sheet of 12 formula units between the two faces of a film of the insulator. The film was melted and quenched alone by the learned potential PET-MAD, with every mass set to 25 u, and four hydrogens on each face, which extra anions balance (two H₂O in an oxide). Restraints kept it within 21 Å, the anions apart, and each hydrogen on an anion near its face. That potential, with D3's dispersion, laid the sheet on the film and set the stack's height. Then r²SCAN+rVV10 relaxed its atoms for up to about eight steps at Γ, and r²SCAN at one other k-point lined up the sheet and the film's middle by the potentials at their atoms. The insulator's edges are medians over 6 cells of the glass alone, which PET-MAD quenched and r²SCAN relaxed. They are from PBE0 with 1/ε∞ of exact exchange, in one snapshot of PET-MAD's zero-point and 300 K vibrations. The sheet is cut from the 2H crystal, as r²SCAN+rVV10 relaxes that. Its edges are the free sheet's in HSE06, each moved as spin–orbit coupling moves r²SCAN's. The code is our DFT code, but for the crystal, the spin–orbit shifts and the glass's ε∞, which are VASP's.", "check_against_measurements": {"summary": "This method failed its check, against 20 barriers for holes by photoemission on MoS₂ and WS₂ of one or more layers. A change of insulator was 1.31 eV off (root mean square), where 0.5 was allowed and predicting no change gives 1.28. The values were 1.0 eV off, and the worst, one each of TiO₂ and ZnO, 2.5 eV. Three changes of channel on silica were 0.95 eV off, against 0.57. Six conduction edges by internal photoemission were from 0.4 eV too low to 1.4 eV too high. These figures are from before hydrogen was tethered to the anions in the melt. The channel's gap, which the barrier for electrons subtracts, is unchecked, as are the density, the permittivity and the bonds.", "properties": {}}, "known_limit": "Where our DFT code holds a lanthanide's 4f shell in the core, it uses pslibrary's PAW files with an added f projector. That projector was set by agreement with VASP, so a repeat in VASP isn't wholly independent.", "caveats": ["The barriers rest on the dipoles of the film's faces, which the potential and the assumed amount of hydrogen set, and the standard errors leave that out. The potential feels no long-range field, and nothing keeps a film unpolarised. So a stack's barriers are for the film's middle, between faces whose own can differ by 2 eV. An insulator that is grown on a sheet may meet it quite differently, and its screening of the sheet's gap isn't included.", "A stack has a gap if r²SCAN gives it over 0.3 eV at its one k-point. The others are averaged in, and the mean is unsound if they are the majority.", "The learned potential treated Tb as Y. DFT has Tb with its 4f shell in the core, so the edges leave out any 4f levels.", "By our own rule, a cell is partly crystallised if its cations' strongest Bragg peak is over half a perfect crystal's. Glassy ones have 0.15 to 0.4 of it, and some lie between.", "The hybrid's gaps of these glasses can miss those of real films by about 2 eV either way. Silica's is 9.9 eV against a measured 8.9 (Afanas'ev and Stesmans, 2000).", "The quick quench leaves defects in some films, such as molecules of water, or silicon with under four anions."], "against_photoemission": "This very pair wasn't compared. In the check's Hf₀.₆₄Al₀.₃₆O₁.₈₂ on multilayer MoS₂, the barrier for holes is 0.34 eV below one group's measured value. In the check's HfO₂ on multilayer MoS₂, the barrier for holes is 0.19 eV above the median of 2 series of measurements (whose values span 0.2 eV). This design may miss by another amount.", "this_stack": {"electron_barrier_ev": 3.071, "hole_barrier_ev": 0.852, "r2scan_gap_at_one_k_point_ev": 1.707}, "mean_of_all_stacks": {"electron_barrier_ev": 3.179, "hole_barrier_ev": 0.745, "percent_with_a_gap": 100.0}, "partly_crystallised": false, "strongest_bragg_peak_of_the_cations": 0.471, "closest_pair_across_without_hydrogen": {"atoms": "S–O", "angstrom": 2.76}, "hydrogens_on_no_anion": 0, "oxygens_with_two_or_more_hydrogens": 0, "quench_ps": 13.8, "structure_from_learned_potential": {"lattice_angstrom": [[11.0, 0.0, 0.0], [-5.5, 9.526, 0.0], [0.0, 0.0, 23.473]], "sites_fractional": [["Mo", 0.1724, 0.6693, 0.0632], ["S", 0.8432, 0.3379, 0.9986], ["S", 0.8383, 0.3383, 0.1298], ["Mo", 0.3378, 0.0018, 0.0613], ["S", 0.0062, 0.6696, 0.9969], ["S", 0.0059, 0.6708, 0.1296], ["Mo", 0.1739, 0.1704, 0.0626], ["S", 0.8388, 0.8378, 0.9966], ["S", 0.838, 0.8357, 0.1293], ["Mo", 0.3382, 0.5029, 0.0631], ["S", 0.0063, 0.172, 0.9985], ["S", 0.0055, 0.1686, 0.1284], ["Mo", 0.5052, 0.8358, 0.062], ["S", 0.1717, 0.5029, 0.9974], ["S", 0.174, 0.5048, 0.1304], ["Mo", 0.5049, 0.3362, 0.0617], ["S", 0.1703, 0.0024, 0.9958], ["S", 0.1727, 0.0034, 0.1284], ["Mo", 0.6719, 0.6701, 0.0625], ["S", 0.3385, 0.3373, 0.9961], ["S", 0.34, 0.3367, 0.129], ["Mo", 0.8384, 0.0023, 0.0629], ["S", 0.5046, 0.6685, 0.9962], ["S", 0.5056, 0.67, 0.1289], ["Mo", 0.6722, 0.1703, 0.0627], ["S", 0.3381, 0.8344, 0.9956], ["S", 0.3394, 0.8375, 0.1283], ["Mo", 0.8398, 0.5045, 0.0632], ["S", 0.5059, 0.1697, 0.9955], ["S", 0.5028, 0.168, 0.1273], ["Mo", 0.0051, 0.8362, 0.0627], ["S", 0.6745, 0.5047, 0.9965], ["S", 0.6702, 0.5023, 0.1283], ["Mo", 0.0079, 0.339, 0.0646], ["S", 0.6737, 0.0044, 0.9962], ["S", 0.6722, 0.0041, 0.1279], ["O", 0.2836, 0.8354, 0.5933], ["Hf", 0.652, 0.8573, 0.7067], ["Tb", 0.5483, 0.0894, 0.2867], ["O", 0.9551, 0.6548, 0.4831], ["Tb", 0.2914, 0.5632, 0.6882], ["Tb", 0.9564, 0.2393, 0.6957], ["O", 0.8661, 0.7346, 0.8811], ["Hf", 0.9447, 0.8624, 0.6938], ["O", 0.5899, 0.3082, 0.5389], ["O", 0.7903, 0.1762, 0.2555], ["Hf", 0.8635, 0.7254, 0.3033], ["O", 0.9852, 0.2334, 0.5946], ["O", 0.9139, 0.5245, 0.815], ["O", 0.7831, 0.2646, 0.6466], ["O", 0.3238, 0.0029, 0.251], ["Hf", 0.218, 0.4096, 0.3157], ["O", 0.8047, 0.5886, 0.5891], ["Hf", 0.7402, 0.1013, 0.5877], ["O", 0.477, 0.7792, 0.6467], ["Tb", 0.8394, 0.4097, 0.2656], ["Tb", 0.7708, 0.1721, 0.8513], ["O", 0.8609, 0.699, 0.3875], ["Tb", 0.066, 0.7472, 0.5626], ["Tb", 0.412, 0.0833, 0.5356], ["O", 0.2101, 0.9184, 0.492], ["Hf", 0.5749, 0.2778, 0.4112], ["O", 0.402, 0.8247, 0.4831], ["O", 0.5174, 0.7203, 0.4095], ["O", 0.3908, 0.2557, 0.459], ["O", 0.7747, 0.8298, 0.4632], ["Tb", 0.7405, 0.7467, 0.5565], ["O", 0.5438, 0.4143, 0.8686], ["O", 0.7006, 0.3105, 0.3375], ["O", 0.5027, 0.14, 0.8111], ["O", 0.3941, 0.0876, 0.6921], ["O", 0.4529, 0.4528, 0.6403], ["O", 0.6375, 0.8787, 0.5515], ["O", 0.7027, 0.4321, 0.6926], ["Hf", 0.3896, 0.9137, 0.6677], ["Hf", 0.5982, 0.5416, 0.7104], ["O", 0.776, 0.389, 0.4409], ["O", 0.8074, 0.2155, 0.7635], ["O", 0.4448, 0.9089, 0.3523], ["O", 0.4202, 0.6031, 0.5172], ["Hf", 0.2147, 0.25, 0.4384], ["O", 0.2876, 0.7618, 0.7275], ["O", 0.6103, 0.962, 0.8536], ["O", 0.7313, 0.7357, 0.6642], ["O", 0.9441, 0.1175, 0.8667], ["O", 0.5636, 0.8968, 0.249], ["O", 0.9975, 0.7111, 0.668], ["O", 0.4529, 0.3432, 0.7493], ["Hf", 0.4239, 0.7615, 0.563], ["Tb", 0.6265, 0.2145, 0.7223], ["Hf", 0.5481, 0.3827, 0.2934], ["O", 0.9701, 0.9361, 0.2895], ["O", 0.5042, 0.0827, 0.4466], ["Tb", 0.0685, 0.6732, 0.7617], ["O", 0.0946, 0.2439, 0.2543], ["O", 0.0228, 0.3909, 0.3306], ["O", 0.5351, 0.0362, 0.5995], ["O", 0.9694, 0.617, 0.3072], ["O", 0.2407, 0.5682, 0.597], ["Hf", 0.7643, 0.543, 0.85], ["O", 0.8327, 0.9181, 0.7532], ["Hf", 0.3154, 0.91, 0.4141], ["Hf", 0.6627, 0.6531, 0.4131], ["O", 0.0415, 0.8611, 0.7647], ["Tb", 0.4321, 0.9102, 0.8096], ["O", 0.0759, 0.0478, 0.6624], ["Tb", 0.6578, 0.9614, 0.4533], ["Tb", 0.3002, 0.2289, 0.6767], ["O", 0.4372, 0.1815, 0.3414], ["O", 0.0538, 0.083, 0.4714], ["Tb", 0.9821, 0.5383, 0.3952], ["Tb", 0.9113, 0.1073, 0.3147], ["O", 0.3038, 0.1803, 0.5828], ["Hf", 0.4175, 0.2576, 0.8247], ["O", 0.5584, 0.9752, 0.7257], ["Tb", 0.0789, 0.1045, 0.5655], ["O", 0.7362, 0.3433, 0.8885], ["O", 0.7787, 0.1406, 0.5072], ["O", 0.2849, 0.4449, 0.4005], ["O", 0.111, 0.492, 0.4727], ["O", 0.2102, 0.6993, 0.4022], ["Tb", 0.0035, 0.8723, 0.4482], ["Hf", 0.5297, 0.788, 0.3246], ["O", 0.1249, 0.1964, 0.3594], ["O", 0.2159, 0.7712, 0.8407], ["Hf", 0.3146, 0.6171, 0.4442], ["O", 0.7178, 0.9908, 0.361], ["Tb", 0.2118, 0.087, 0.3023], ["Tb", 0.9447, 0.9187, 0.8326], ["O", 0.5973, 0.279, 0.2371], ["O", 0.1732, 0.9502, 0.3793], ["O", 0.505, 0.6565, 0.7354], ["O", 0.2035, 0.1399, 0.8398], ["O", 0.965, 0.875, 0.5593], ["O", 0.1847, 0.3376, 0.7045], ["O", 0.6763, 0.7224, 0.3269], ["Tb", 0.442, 0.4027, 0.5461], ["Hf", 0.7782, 0.4708, 0.5174], ["O", 0.6487, 0.5574, 0.4947], ["Hf", 0.0956, 0.417, 0.5506], ["O", 0.2115, 0.3275, 0.5194], ["O", 0.0328, 0.486, 0.6953], ["O", 0.3541, 0.3433, 0.2832], ["O", 0.9469, 0.4752, 0.5677], ["O", 0.3566, 0.6114, 0.3024], ["O", 0.5763, 0.4552, 0.3788], ["O", 0.789, 0.009, 0.652], ["O", 0.7205, 0.6068, 0.7782], ["Hf", 0.8765, 0.489, 0.6488], ["O", 0.7273, 0.5488, 0.261], ["H", 0.1094, 0.2551, 0.2139], ["H", 0.7794, 0.1384, 0.2175], ["H", 0.5171, 0.8445, 0.2153], ["H", 0.2861, 0.9288, 0.2233], ["H", 0.167, 0.7388, 0.8763], ["H", 0.976, 0.1379, 0.9059], ["H", 0.1541, 0.1891, 0.8501], ["H", 0.6499, 0.3069, 0.9096]]}, "structure_after_r2scan": {"lattice_angstrom": [[11.0, 0.0, 0.0], [-5.5, 9.526, 0.0], [0.0, 0.0, 23.473]], "sites_fractional": [["Mo", 0.1977, 0.6621, 0.0607], ["S", 0.8683, 0.3298, 0.9958], ["S", 0.8651, 0.3319, 0.1283], ["Mo", 0.3643, 0.9952, 0.06], ["S", 0.0313, 0.6631, 0.9937], ["S", 0.0314, 0.6635, 0.1273], ["Mo", 0.2002, 0.1629, 0.0607], ["S", 0.8647, 0.8317, 0.9946], ["S", 0.8646, 0.8289, 0.1278], ["Mo", 0.3658, 0.4961, 0.0611], ["S", 0.033, 0.1641, 0.9954], ["S", 0.0325, 0.1614, 0.1267], ["Mo", 0.5316, 0.8294, 0.0603], ["S", 0.1982, 0.4952, 0.9946], ["S", 0.2002, 0.4976, 0.1282], ["Mo", 0.532, 0.3291, 0.0606], ["S", 0.1977, 0.996, 0.9936], ["S", 0.1984, 0.9956, 0.127], ["Mo", 0.6987, 0.6632, 0.0606], ["S", 0.3656, 0.3297, 0.9942], ["S", 0.3666, 0.3293, 0.1277], ["Mo", 0.8647, 0.996, 0.0612], ["S", 0.5317, 0.6624, 0.9938], ["S", 0.5324, 0.6634, 0.1274], ["Mo", 0.6984, 0.1634, 0.0611], ["S", 0.3644, 0.8281, 0.9936], ["S", 0.3643, 0.829, 0.1266], ["Mo", 0.8651, 0.4969, 0.0606], ["S", 0.5317, 0.1622, 0.9939], ["S", 0.5295, 0.1607, 0.1269], ["Mo", 0.031, 0.8298, 0.0604], ["S", 0.699, 0.4968, 0.9941], ["S", 0.6977, 0.4956, 0.1271], ["Mo", 0.0332, 0.3307, 0.0622], ["S", 0.6992, 0.9977, 0.994], ["S", 0.698, 0.996, 0.127], ["O", 0.2866, 0.8531, 0.5913], ["Hf", 0.6435, 0.8574, 0.6989], ["Tb", 0.5434, 0.0937, 0.2919], ["O", 0.9462, 0.6601, 0.4837], ["Tb", 0.2827, 0.5652, 0.6878], ["Tb", 0.952, 0.2173, 0.6948], ["O", 0.846, 0.7103, 0.8899], ["Hf", 0.9399, 0.8704, 0.6938], ["O", 0.5805, 0.3188, 0.544], ["O", 0.7798, 0.1785, 0.2542], ["Hf", 0.8535, 0.7305, 0.305], ["O", 0.9755, 0.2386, 0.594], ["O", 0.9033, 0.5271, 0.8091], ["O", 0.7881, 0.2738, 0.6483], ["O", 0.3155, 0.9952, 0.2551], ["Hf", 0.2071, 0.4121, 0.316], ["O", 0.8091, 0.6052, 0.5913], ["Hf", 0.7334, 0.1112, 0.5857], ["O", 0.4681, 0.7792, 0.6427], ["Tb", 0.8315, 0.4132, 0.2674], ["Tb", 0.7698, 0.1553, 0.8451], ["O", 0.8483, 0.6994, 0.3891], ["Tb", 0.0601, 0.755, 0.5632], ["Tb", 0.4048, 0.09, 0.539], ["O", 0.2001, 0.9288, 0.4934], ["Hf", 0.5624, 0.2845, 0.4142], ["O", 0.3831, 0.8265, 0.4814], ["O", 0.5046, 0.7237, 0.4093], ["O", 0.3824, 0.262, 0.4631], ["O", 0.7638, 0.8377, 0.4637], ["Tb", 0.7345, 0.7635, 0.5595], ["O", 0.5426, 0.3904, 0.8715], ["O", 0.6951, 0.3222, 0.3404], ["O", 0.5199, 0.1168, 0.8161], ["O", 0.3752, 0.0789, 0.7011], ["O", 0.4461, 0.4597, 0.6471], ["O", 0.6153, 0.8871, 0.5467], ["O", 0.7148, 0.4521, 0.697], ["Hf", 0.3843, 0.9194, 0.6681], ["Hf", 0.5959, 0.5455, 0.7155], ["O", 0.7599, 0.3953, 0.4451], ["O", 0.8059, 0.2155, 0.7602], ["O", 0.4345, 0.9101, 0.3567], ["O", 0.4008, 0.6024, 0.5141], ["Hf", 0.2069, 0.2556, 0.4394], ["O", 0.2905, 0.7662, 0.7284], ["O", 0.6447, 0.9236, 0.838], ["O", 0.7278, 0.7319, 0.6672], ["O", 0.9431, 0.0972, 0.86], ["O", 0.5447, 0.8996, 0.2485], ["O", 0.0064, 0.7293, 0.6683], ["O", 0.474, 0.3384, 0.7513], ["Hf", 0.407, 0.7599, 0.5599], ["Tb", 0.6269, 0.2188, 0.7183], ["Hf", 0.5405, 0.3893, 0.2957], ["O", 0.9599, 0.9414, 0.2912], ["O", 0.4933, 0.0883, 0.449], ["Tb", 0.069, 0.6893, 0.7631], ["O", 0.0886, 0.2413, 0.2539], ["O", 0.0078, 0.386, 0.3269], ["O", 0.537, 0.0645, 0.609], ["O", 0.96, 0.6235, 0.3078], ["O", 0.2251, 0.5722, 0.596], ["Hf", 0.7562, 0.5299, 0.8522], ["O", 0.8282, 0.945, 0.7421], ["Hf", 0.3014, 0.9161, 0.4154], ["Hf", 0.6515, 0.6595, 0.4157], ["O", 0.0004, 0.8515, 0.7701], ["Tb", 0.4456, 0.8865, 0.8059], ["O", 0.0673, 0.0631, 0.6656], ["Tb", 0.6351, 0.9667, 0.4514], ["Tb", 0.2962, 0.2323, 0.6823], ["O", 0.4293, 0.1883, 0.3441], ["O", 0.0435, 0.0923, 0.4721], ["Tb", 0.9623, 0.5452, 0.398], ["Tb", 0.9039, 0.1171, 0.3158], ["O", 0.2978, 0.1875, 0.5879], ["Hf", 0.4266, 0.2364, 0.8244], ["O", 0.5595, 0.9796, 0.7211], ["Tb", 0.0738, 0.1128, 0.5672], ["O", 0.7486, 0.3335, 0.8878], ["O", 0.7645, 0.1501, 0.5055], ["O", 0.2714, 0.4478, 0.4005], ["O", 0.0965, 0.493, 0.4708], ["O", 0.1917, 0.7059, 0.4023], ["Tb", 0.9924, 0.8795, 0.4494], ["Hf", 0.5205, 0.7921, 0.3248], ["O", 0.1181, 0.2025, 0.3598], ["O", 0.2264, 0.7742, 0.8399], ["Hf", 0.2986, 0.6224, 0.441], ["O", 0.7007, 0.9965, 0.3575], ["Tb", 0.2033, 0.0936, 0.3017], ["Tb", 0.8404, 0.8619, 0.8301], ["O", 0.586, 0.2821, 0.2398], ["O", 0.162, 0.9599, 0.3803], ["O", 0.5028, 0.6675, 0.736], ["O", 0.229, 0.1624, 0.8333], ["O", 0.9594, 0.8837, 0.5591], ["O", 0.1789, 0.3397, 0.7075], ["O", 0.667, 0.7283, 0.3288], ["Tb", 0.4322, 0.4106, 0.5494], ["Hf", 0.7675, 0.4811, 0.5213], ["O", 0.6399, 0.57, 0.4991], ["Hf", 0.0835, 0.4204, 0.5488], ["O", 0.2028, 0.3316, 0.5209], ["O", 0.0396, 0.5041, 0.697], ["O", 0.3463, 0.3488, 0.2845], ["O", 0.9368, 0.4784, 0.5679], ["O", 0.3431, 0.6159, 0.3041], ["O", 0.5628, 0.4607, 0.3818], ["O", 0.7815, 0.9936, 0.6372], ["O", 0.7037, 0.6256, 0.7893], ["Hf", 0.8834, 0.4984, 0.6511], ["O", 0.7172, 0.555, 0.2621], ["H", 0.0958, 0.2546, 0.2134], ["H", 0.7576, 0.129, 0.2183], ["H", 0.4733, 0.8481, 0.2202], ["H", 0.2682, 0.8945, 0.2508], ["H", 0.1787, 0.7506, 0.876], ["H", 0.9939, 0.1268, 0.8956], ["H", 0.1396, 0.1599, 0.8367], ["H", 0.6613, 0.2939, 0.9086]]}, "definitions": "The barrier for holes is the channel's valence edge less the insulator's, and that for electrons is the insulator's conduction edge less the channel's. By our own rule, the glass's valence edge passes over one filled level for every 20 anions, which in oxides usually puts it 0.2 to 0.7 eV under the highest, and with nitrogen can put it further. Its conduction edge passes over up to as many empty levels that are spread over fewer than ten atoms.", "run_times": ["r²SCAN and HSE06 on the channel in our DFT code, 2 runs (3 to 12 atoms): 8 to 30 s each on 16 vCPUs (AMD EPYC, Intel Xeon).", "melt, quench and vibrations of the glass with PET-MAD, 6 runs (99 atoms): 1,661 to 1,949 s each on 4 vCPUs (AMD EPYC).", "r²SCAN relaxation of the glass in our DFT code, 6 runs (99 atoms): 117 to 983 s each on 16 vCPUs (AMD EPYC, Intel Xeon).", "levels of the glass in our DFT code, once with HSE06 and twice with dielectric-dependent PBE0, 6 runs (99 atoms): 325 to 671 s each on 16 vCPUs (AMD EPYC, Intel Xeon).", "melt and quench of the film with PET-MAD, 16 runs (122 atoms): 697 to 2,411 s each on 4 vCPUs (AMD EPYC, Intel Xeon).", "relaxation of the sheet on the film with PET-MAD and D3, 16 runs (158 atoms): 283 to 1,664 s each on 4 vCPUs (AMD EPYC, Intel Xeon).", "r²SCAN+rVV10 relaxation of the stack in our DFT code, 16 runs (158 atoms): 76 to 209 s each on 16 vCPUs (AMD EPYC)."]}